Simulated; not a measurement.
{"material": "amorphous Mg₂₈Ta₂₆Hf₂₄Al₂₂ oxide", "family": "amorphous high-κ oxides", "design": {"base": "Ta", "second": "Hf", "second_percent": 24, "third": "Al", "third_percent": 22, "fourth": "Mg", "fourth_percent": 28, "nitrogen": 0}, "nominal_atomic_percent": {"Al": 8.03, "Hf": 8.76, "Mg": 10.22, "O": 63.5, "Ta": 9.49}, "method": "One cell of this glass, which learned potentials quenched from the melt and DFT then relaxed. One cell's values scatter about the glass's. Springs kept the hot anions from pairing. So fast a quench leaves more disorder than a real glass has, and the composition may really crystallise or unmix. VASP then calculated the cells in r²SCAN+rVV10 at one k-point, without spin. A cell counts as relaxed if no force is over 0.15 eV/Å. A learned potential proposes how the ions follow a strain or a field, and directions in which it slides are pinned. That can leave one cell's modulus a fifth too high. The moduli are Voigt's averages, an upper bound. Neighbours are counted within 1.32 times the cation's usual distance to its three nearest anions, and their means are over the cations. The mean bond length averages each kind of bond's median. The formation energy is from the elements' crystals and molecules, whose runs had their own cutoff and k-meshes, with no correction. The electrons' responses are plain r²SCAN's. The spectrum is of independent electrons on a finer mesh, with the empty bands raised by HSE06's shift. Tauc's line is fitted where α is 30,000 to 200,000 per cm, and no gap is given where it ends well below the cells' lowest transitions. The index is at 633 nm, from ε∞ in a finite field, with that spectrum's dispersion.", "check_against_measurements": {"summary": "Against measurements on dense films and bulk glasses of oxides and oxynitrides, this method's mean error, and its root-mean-square error in a change, were: density 1% low and 5% (45 cases); Young's modulus 18% low and 21% (29 cases); index 1% high and 3% (34 cases); dielectric constant κ 3% low and 37% (76 cases); Tauc gap 13% low and 23% (31 cases, and 1 with no value). Over amorphous materials of all sorts, they were 1% high and 2% for 50 bond lengths, and 1% high and 13% for 53 coordination numbers. No formation energy or thermal conductivity was compared.", "properties": {"density": {"bar": "met", "least_change_taken_as_resolved": "12%"}, "Young's modulus": {"bar": "missed, with an error in a change of 21% (23% among films), against a bar of 11% and 64% for predicting no change", "least_change_taken_as_resolved": "26%"}, "refractive index": {"bar": "missed, with an error in a change of 4.1% among films, against a bar of 3.5% and 19% for predicting no change", "least_change_taken_as_resolved": "7%"}, "dielectric constant κ": {"bar": "missed, with an error in a change of 37% (45% among films), against a bar of 15% and 90% for predicting no change", "least_change_taken_as_resolved": "57%"}, "Tauc gap": {"bar": "missed, with an error in a change of 23%, against a bar of 9% and 39% for predicting no change", "least_change_taken_as_resolved": "26%"}, "mean bond length": {"bar": "missed, with an error in a change of 2.7% among films, against a bar of 2% and 22% for predicting no change", "least_change_taken_as_resolved": "4%"}, "mean coordination number": {"bar": "missed, with an error in a change of 13% (15% among films), against a bar of 10% and 69% for predicting no change", "least_change_taken_as_resolved": "17%"}}}, "atoms_in_the_cell": {"Al": 8, "Hf": 9, "Mg": 11, "O": 66, "Ta": 10}, "density_g_per_cm3": 6.66, "youngs_modulus_gpa": 115.766, "mean_coordination": 5.421, "mean_bond_length_angstrom": 1.992, "formation_energy_ev_per_atom": -3.226, "bulk_modulus_gpa": 94.235, "shear_modulus_gpa": 44.689, "failures": [], "structure_from_the_learned_potential": {"cubic_cell_side_angstrom": 10.771, "positions_angstrom": {"Al": [[4.182, 10.708, 3.759], [6.032, 8.423, 8.526], [9.086, 2.586, 2.152], [8.774, 10.066, 8.722], [0.215, 2.531, 5.794], [5.146, 3.046, 7.154], [3.266, 4.525, 9.59], [5.469, 8.302, 2.534]], "Hf": [[9.801, 4.994, 0.376], [9.17, 6.957, 8.056], [8.191, 3.502, 6.55], [5.673, 0.452, 1.162], [6.32, 5.414, 8.512], [1.308, 5.274, 6.592], [0.963, 4.734, 3.06], [6.34, 2.678, 3.594], [9.49, 1.471, 10.384]], "Mg": [[6.591, 2.962, 10.53], [6.564, 5.558, 1.334], [0.923, 10.006, 8.722], [3.721, 2.823, 1.858], [2.72, 9.709, 1.065], [6.541, 0.926, 8.294], [0.616, 7.526, 0.249], [3.677, 8.148, 5.662], [8.955, 0.469, 4.663], [0.555, 8.57, 6.273], [3.864, 1.168, 9.61]], "O": [[1.678, 2.06, 6.847], [7.094, 9.818, 8.475], [5.005, 6.819, 1.648], [8.175, 7.562, 6.421], [7.328, 7.249, 8.97], [1.733, 3.019, 2.27], [10.427, 1.559, 1.538], [0.057, 6.703, 6.794], [2.971, 6.096, 5.729], [5.242, 8.046, 4.246], [2.877, 10.631, 8.535], [4.727, 9.121, 9.677], [4.6, 4.21, 8.502], [5.678, 0.739, 3.335], [10.119, 8.337, 1.583], [1.816, 8.859, 10.118], [5.747, 5.352, 6.149], [9.536, 10.067, 10.388], [10.102, 6.481, 9.85], [6.517, 4.874, 10.361], [8.555, 1.09, 8.683], [4.597, 3.801, 3.537], [2.826, 5.557, 3.136], [2.171, 7.765, 1.659], [9.311, 1.937, 6.057], [6.763, 3.106, 8.063], [10.58, 6.478, 3.552], [5.528, 8.473, 6.763], [4.852, 6.884, 8.61], [0.272, 1.395, 4.365], [2.98, 1.18, 3.481], [1.253, 10.126, 2.4], [5.759, 1.247, 10.044], [0.869, 5.531, 1.103], [5.752, 2.479, 1.541], [1.929, 8.225, 4.523], [4.301, 9.615, 2.317], [3.655, 4.442, 0.618], [8.313, 5.113, 7.847], [7.46, 10.119, 5.292], [7.832, 0.619, 0.807], [9.998, 9.004, 8.031], [3.624, 0.775, 0.779], [8.722, 4.788, 5.085], [8.482, 3.13, 0.545], [8.229, 2.055, 3.515], [7.674, 7.352, 3.797], [1.254, 10.325, 6.643], [3.786, 10.257, 5.415], [4.622, 1.389, 7.499], [2.648, 2.754, 9.599], [6.766, 9.104, 1.585], [7.075, 4.616, 3.011], [1.877, 4.737, 8.417], [2.869, 6.394, 10.15], [10.666, 3.723, 7.207], [8.479, 6.061, 1.451], [9.846, 4.141, 2.515], [3.738, 3.517, 6.087], [10.251, 9.109, 4.673], [2.528, 8.093, 7.423], [6.4, 2.827, 5.635], [10.482, 3.407, 9.928], [0.945, 4.018, 4.962], [0.445, 1.092, 9.226], [9.07, 10.381, 2.893]], "Ta": [[2.855, 0.468, 6.788], [3.203, 6.191, 1.392], [6.893, 8.414, 5.417], [0.509, 8.42, 3.362], [3.303, 8.003, 9.095], [1.01, 2.843, 8.661], [8.59, 5.762, 3.486], [1.203, 1.222, 2.81], [8.636, 9.615, 1.38], [4.311, 4.905, 5.079]]}}, "structure_relaxed_by_dft": {"cubic_cell_side_angstrom": 10.73, "positions_angstrom": {"Al": [[4.192, 10.658, 3.711], [6.016, 8.434, 8.578], [9.064, 2.608, 2.173], [8.759, 10.073, 8.646], [0.224, 2.522, 5.768], [5.099, 3.077, 7.071], [3.265, 4.524, 9.557], [5.637, 8.155, 2.658]], "Hf": [[9.754, 4.99, 0.368], [9.136, 6.927, 8.012], [8.182, 3.466, 6.549], [5.661, 0.366, 1.154], [6.286, 5.421, 8.449], [1.319, 5.262, 6.583], [0.949, 4.824, 3.068], [6.348, 2.631, 3.572], [9.488, 1.496, 10.36]], "Mg": [[6.549, 2.929, 10.493], [6.558, 5.487, 1.294], [0.931, 9.955, 8.705], [3.739, 2.845, 1.892], [2.761, 9.601, 1.132], [6.521, 0.971, 8.241], [0.711, 7.427, 0.245], [3.456, 8.114, 5.577], [8.911, 0.335, 4.648], [0.519, 8.541, 6.292], [3.852, 1.096, 9.589]], "O": [[1.698, 2.065, 6.829], [7.083, 9.822, 8.416], [5.085, 6.755, 1.681], [8.076, 7.459, 6.343], [7.321, 7.256, 8.943], [1.736, 3.098, 2.301], [10.417, 1.594, 1.541], [0.025, 6.655, 6.741], [2.905, 6.122, 5.672], [5.049, 7.828, 4.324], [2.976, 10.439, 8.466], [4.765, 9.09, 9.782], [4.567, 4.242, 8.418], [5.698, 0.706, 3.309], [10.13, 8.267, 1.493], [1.809, 8.839, 10.099], [5.741, 5.406, 6.126], [9.523, 10.034, 10.305], [10.085, 6.452, 9.786], [6.5, 4.832, 10.285], [8.547, 1.139, 8.649], [4.651, 3.842, 3.499], [2.853, 5.561, 3.146], [2.258, 7.727, 1.613], [9.287, 1.887, 5.998], [6.71, 3.087, 8.013], [10.402, 6.557, 3.545], [5.422, 8.54, 6.833], [4.843, 6.9, 8.6], [0.372, 1.403, 4.358], [3.064, 1.235, 3.399], [1.276, 10.105, 2.42], [5.757, 1.2, 10.005], [0.849, 5.53, 1.105], [5.721, 2.426, 1.53], [1.691, 8.268, 4.484], [4.414, 9.492, 2.358], [3.658, 4.421, 0.606], [8.291, 5.085, 7.829], [7.291, 9.994, 5.143], [7.867, 0.598, 0.866], [9.953, 8.966, 7.98], [3.617, 0.68, 0.784], [8.615, 4.774, 5.059], [8.448, 3.123, 0.557], [8.228, 1.947, 3.492], [7.362, 7.316, 3.639], [1.238, 10.303, 6.666], [3.714, 10.195, 5.339], [4.559, 1.418, 7.446], [2.688, 2.723, 9.554], [6.804, 9.049, 1.572], [7.117, 4.504, 2.923], [1.844, 4.722, 8.43], [2.886, 6.406, 10.11], [10.603, 3.682, 7.196], [8.434, 6.075, 1.436], [9.802, 4.172, 2.538], [3.713, 3.603, 5.999], [10.038, 9.18, 4.879], [2.434, 8.013, 7.402], [6.369, 2.819, 5.606], [10.453, 3.402, 9.909], [0.889, 4.053, 4.952], [0.497, 1.074, 9.231], [9.31, 10.182, 2.862]], "Ta": [[2.865, 0.455, 6.747], [3.285, 6.188, 1.394], [6.709, 8.311, 5.46], [0.222, 8.594, 3.396], [3.299, 8.053, 9.053], [1.029, 2.832, 8.637], [8.504, 5.768, 3.465], [1.251, 1.27, 2.776], [8.648, 9.55, 1.303], [4.314, 5.004, 4.992]]}}, "run_times": ["melt and quench on the learned potential PET-MAD-S 1.6 (with VASP's single points, to correct its pressure), 6 runs (101 to 104 atoms): 3,559 to 6,380 s each on 4 vCPUs (Intel Xeon).", "r²SCAN+rVV10 relaxation in VASP, 6 runs (101 to 104 atoms): 310 to 1,341 s each on 16 vCPUs (AMD EPYC, Intel Xeon).", "r²SCAN response to a field in VASP, 4 runs (101 to 104 atoms): 719 to 1,993 s each on 16 vCPUs (AMD EPYC, Intel Xeon).", "r²SCAN+rVV10 force constants in VASP, 4 runs (101 to 104 atoms): 396 to 773 s each on 16 vCPUs (AMD EPYC, Intel Xeon).", "r²SCAN+rVV10 elastic constants in VASP, 6 runs (101 to 104 atoms): 601 to 1,327 s each on 16 vCPUs (AMD EPYC, Intel Xeon).", "HSE06 levels in VASP, 4 runs (101 to 104 atoms): 157 to 236 s each on 16 vCPUs (AMD EPYC, Intel Xeon).", "r²SCAN optical spectrum in VASP, 4 runs (101 to 104 atoms): 569 to 696 s each on 16 vCPUs (AMD EPYC, Intel Xeon)."]}